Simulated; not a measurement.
{"formula": "MnSiO3", "space_group": "P2_1/c", "property": "relaxed structure and ground state", "method": {"name": "r²SCAN+rVV10", "program": "dft", "in_general": "The crystal is relaxed with density functional theory in a plane-wave PAW code, using r²SCAN+rVV10, with spin. That is r²SCAN, a meta-GGA functional, with the nonlocal rVV10 term for dispersion forces. DFT starts from a learned potential's guess (PET-MAD or PET-OMat) where that lies near the starting structure, and from the starting structure too where the guess goes far. A few collinear magnetic orders are tried wherever a moment survives, and the relaxation keeps the starting symmetry unless such an order lowers it. All this is at 0 K, for perfectly ordered crystals, without zero-point energy, spin–orbit coupling or a Hubbard U."}, "structure": {"cell": {"a": 9.57, "b": 9.176, "c": 5.277, "beta": 103.12}, "sites": [["Mn", "4e", 0.2469, 0.0107, 0.4756], ["Mn", "4e", 0.2491, 0.6487, 0.4819], ["Si", "4e", 0.0526, 0.1658, 0.8062], ["Si", "4e", 0.4551, 0.1624, 0.2416], ["O", "4e", 0.104, 0.2079, 0.1196], ["O", "4e", 0.1213, 0.6606, 0.7663], ["O", "4e", 0.1308, 0.0184, 0.7523], ["O", "4e", 0.3714, 0.6625, 0.1925], ["O", "4e", 0.3814, 0.0046, 0.2199], ["O", "4e", 0.3949, 0.2414, 0.4772]], "relaxed_in": "r²SCAN+rVV10", "starting_structure": "a measured one from the Crystallography Open Database", "before_relaxation": {"space_group": "P2_1/c", "cell": {"a": 9.627, "b": 9.179, "c": 5.298, "beta": 103.29}, "sites": [["Mn", "4e", 0.2465, 0.0181, 0.4757], ["Mn", "4e", 0.249, 0.6507, 0.4809], ["Si", "4e", 0.0498, 0.1646, 0.805], ["Si", "4e", 0.4569, 0.1615, 0.2431], ["O", "4e", 0.1017, 0.2106, 0.1166], ["O", "4e", 0.1226, 0.659, 0.768], ["O", "4e", 0.1294, 0.0185, 0.7544], ["O", "4e", 0.3709, 0.6587, 0.1921], ["O", "4e", 0.3794, 0.0058, 0.2156], ["O", "4e", 0.3976, 0.2367, 0.4846]]}}, "values": {"volume_Å3_per_atom": 11.28, "density_g_per_cm3": 3.86, "formation_energy_eV_per_atom": -2.639, "cohesive_energy_eV_per_atom": 6.0, "band_gap_eV": 2.59, "least_direct_gap_eV": 2.62, "magnetic_order": "antiferromagnetic", "net_spin_moment_μB_per_formula_unit": 0.0, "largest_atomic_spin_moment_μB": 4.16}, "measured": ["Measured at an unlisted temperature: a = 9.627 Å, b = 9.179 Å, c = 5.298 Å and β = 103.29° (Tokonami et al., Mineralogical Journal 9, 424, 1979; COD 1544671). That crystal was made under high pressure. The relaxed volume is 0.9% smaller. In the measured cell, the relaxed fractional coordinates put every atom within 0.07 Å of its measured place."], "notes_on_the_results": {"notes": ["Relaxed MnSiO₃: space group P2_1/c, 40 atoms in the primitive cell, 11.28 Å³ per atom, 3.86 g/cm³", "Neighbours: Mn1 has 6 O (4 at 2.03 to 2.15 and 2 at 2.55 to 2.74 Å) [1 more O at 3.10 Å]. Mn2 has 6 O at 2.11 to 2.29 Å [MnO₆ octahedron, angles 79 to 97°]. Si1 and Si2 have 4 O at 1.60 to 1.67 Å [SiO₄ tetrahedron, angles 103 to 115°]. O1 and O6 have 2 Si at 1.64 to 1.67 Å (134 to 140° apart) and 1 Mn at 2.55 to 2.74 Å. O2 and O4 have 1 Si at 1.62 Å and 3 Mn at 2.13 to 2.29 Å. O3 and O5 have 1 Si at 1.60 Å and 2 Mn at 2.03 to 2.12 Å. The shortest Mn–Si distance is 2.92 Å, Mn–Mn 2.99 Å and Si–Si 3.06 Å.", "DFT ends in this structure both from the starting structure and from a learned potential's guess.", "Formation energy: −2.639 eV per atom, from antiferromagnetic δ-Mn (space group Im-3m, lower in r²SCAN+rVV10 than its usual form), Si (space group Fd-3m) and O₂ molecules.", "Magnetism: antiferromagnetic, with no net moment. Spins are opposed in all of the Mn1–Mn2 pairs at 2.99 Å and in all at 3.04 Å. The spins form alternating (1 0 −1) layers, 2.5 Å apart. The moments within atomic spheres, whose radii are about 0.4 of each atom's shortest bond and so grow with it, are Mn1 ±4.05, Mn2 ±4.16, O2 ±0.03, O4 ±0.03 μB.", "This is the lowest state found from 53 collinear starts. On the structure relaxed from parallel spins, rougher runs with fewer k-points give the states these energies in meV per Mn, by the share of pairs that are opposed: this order (all of Mn1–Mn2 at 3.05 Å, all of Mn2–Mn2 at 3.21 Å, all of Mn1–Mn1 at 4.78 Å and all at 4.81 Å), −23; all of Mn1–Mn2 at 3.05 Å, all of Mn2–Mn2 at 3.21 Å, none of Mn1–Mn1 at 4.78 Å and all at 4.81 Å, −23; all of Mn1–Mn2 at 3.05 Å, all of Mn2–Mn2 at 3.21 Å, all of Mn1–Mn1 at 4.78 Å and none at 4.81 Å, −22; parallel, 0. With each relaxed and with the full k-points, this state lies 27 meV per Mn below parallel spins. The list leaves out further states, from −22 up.", "Band gap (r²SCAN+rVV10): 2.59 eV, indirect, from a point near k = (0.3, 0.01, −0.45) to Γ. The least direct gap is 2.62 eV, at Γ. Here k is in the reciprocal axes of the conventional cell."]}, "run_times": {"this_calculation": ["The learned potential PET-OMat, first guess at the structure, which DFT may not use (40 atoms): 13 s on 4 vCPUs (Intel Xeon).", "r²SCAN+rVV10 single point, 60 runs (spin-polarised): from 6 s (40 atoms, 16 k-points, light settings) to 71 s (40 atoms, 84 k-points) on 16 vCPUs, summing to 14 min.", "r²SCAN+rVV10 relaxation, 5 runs (40 atoms, spin-polarised): from 17 s (20 k-points, 8 steps) to 71 s (24 k-points, 8 steps) on 16 vCPUs (AMD EPYC), summing to 3.4 min.", "r²SCAN+rVV10 single point with band energies, 3 runs (40 atoms, 84 k-points, spin-polarised): from 81 s (bands at 67 k-points) to 2.2 min (bands at 17 k-points) on 16 vCPUs, summing to 5.0 min.", "Together these used 6.1 vCPU-hours."]}}